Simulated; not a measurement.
{"formula": "SrMg8Al4", "space_group": "I4/mmm", "property": "Bader charges", "method": {"name": "r²SCAN, with Bader's analysis of the density", "program": "our DFT code", "known_error": "In our tests on over 100 crystals, our DFT code's and VASP's mean charges of an element differed by 0.01 e in the median, and by about 0.3 e at most, in perchlorates, where our DFT code's match a calculation with all the electrons."}, "notes": ["A Bader charge is not an oxidation state: in a salt it's usually smaller, and in an alloy it also counts how the atoms share the space.", "Our own script averages the atoms' charges, and gives any maximum of the density on a bond between two like atoms of a non-metal or metalloid to those atoms.", "Electrons between the atoms, as in an electride, count as an atom's unless the density has a maximum there."], "caution": "Some of these results are doubtful; see the notes after them.", "structure": {"cell": {"a": 10.004, "c": 5.697}, "sites": [["Sr", "2a", 0, 0, 0], ["Mg", "8i", 0.3525, 0, 0], ["Mg", "8j", 0.2818, 0.5, 0], ["Al", "8f", 0.25, 0.25, 0.25]], "relaxed_in": "r²SCAN", "starting_structure": "a calculated one from the Alexandria database"}, "values": {"mean_charges_e": {"Sr": 1.23, "Mg": null, "Al": -2.48}, "mean_basin_volumes_Å3": {"Sr": 21.6, "Mg": 10.5, "Al": 42.8}, "electrons_outside_the_atoms_per_formula_unit": null}, "ground_state": {"method": "r²SCAN", "program": "our DFT code", "energy_above_hull_meV_per_atom": 17, "magnetic_order": "none"}, "notes_on_the_results": {"notes": ["The density has maxima away from the nuclei, whose 0.82 electrons per formula unit belong to no atom.", "Some are so faint that a small change of the density could remove them. Mg has +1.19 e with them and about +1.08 without, so its charge is not settled.", "The basins leave out 3% of the cell, where the density is under 0.001 electrons per bohr³ or belongs to no atom."]}, "run_times": {"this_property": ["Our DFT code, r²SCAN single point with Bader charges (13 atoms, 320 k-points): 25 s on 4 vCPUs (AMD EPYC)."]}}